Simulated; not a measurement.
{"formula": "RbNaThBr6", "space_group": "P-31c", "property": "Bader charges", "method": {"name": "r²SCAN+rVV10, with Bader's analysis of the density", "program": "our DFT code", "known_error": "In our tests on over 100 crystals, our DFT code's and VASP's mean charges of an element differed by 0.01 e in the median, and by about 0.3 e at most, in perchlorates, where our DFT code's match a calculation with all the electrons."}, "notes": ["A Bader charge is not an oxidation state: in a salt it's usually smaller, and in an alloy it also counts how the atoms share the space.", "Our own script averages the atoms' charges, and gives any maximum of the density on a bond between two like atoms of a non-metal or metalloid to those atoms.", "The values leave out spin–orbit coupling.", "The remaining notes are on the crystal's structure and ground state.", "The gap of a halide in r²SCAN+rVV10 is typically 25 to 35% too narrow, by our tests.", "With spin–orbit coupling a gap in r²SCAN+rVV10 is usually too narrow, so it needn't be nearer the real one than the gap without."], "structure": {"cell": {"a": 7.519, "c": 14.099}, "sites": [["Rb", "2b", 0, 0, 0], ["Na", "2c", "1/3", "2/3", 0.25], ["Th", "2d", "2/3", "1/3", 0.25], ["Br", "12i", 0.0092, 0.3774, 0.6327]], "relaxed_in": "r²SCAN+rVV10", "starting_structure": "a calculated one from the Alexandria database"}, "values": {"mean_charges_e": {"Rb": 0.86, "Na": 0.88, "Th": 2.47, "Br": -0.7}, "mean_basin_volumes_Å3": {"Rb": 29.6, "Na": 9.5, "Th": 21.3, "Br": 45.2}}, "ground_state": {"method": "r²SCAN+rVV10", "program": "our DFT code", "energy_above_hull_meV_per_atom": 39, "magnetic_order": "none"}, "notes_on_the_results": {"notes": ["The basins leave out 4% of the cell, where the density is under 0.001 electrons per bohr³."]}, "run_times": {"this_property": ["Our DFT code, r²SCAN+rVV10 single point with Bader charges (18 atoms, 75 k-points): 15 s on 16 vCPUs (Intel Xeon)."]}}